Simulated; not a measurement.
{"formula": "Y3RhPd2In3", "space_group": "P-62m", "property": "Bader charges", "method": {"name": "r²SCAN, with Bader's analysis of the density", "program": "our DFT code", "known_error": "In our tests on over 100 crystals, our DFT code's and VASP's mean charges of an element differed by 0.01 e in the median, and by about 0.3 e at most, in perchlorates, where our DFT code's match a calculation with all the electrons."}, "notes": ["A Bader charge is not an oxidation state: in a salt it's usually smaller, and in an alloy it also counts how the atoms share the space.", "Our own script averages the atoms' charges, and gives any maximum of the density on a bond between two like atoms of a non-metal or metalloid to those atoms.", "Electrons between the atoms, as in an electride, count as an atom's unless the density has a maximum there."], "structure": {"cell": {"a": 7.607, "c": 3.882}, "sites": [["Y", "3f", 0.4036, 0, 0], ["Rh", "1a", 0, 0, 0], ["Pd", "2d", "1/3", "2/3", 0.5], ["In", "3g", 0.7447, 0, 0.5]], "relaxed_in": "r²SCAN", "starting_structure": "a calculated one from the Open Quantum Materials Database"}, "values": {"mean_charges_e": {"Y": 1.68, "Rh": -1.32, "Pd": -1.57, "In": -0.19}, "mean_basin_volumes_Å3": {"Y": 16.0, "Rh": 22.8, "Pd": 27.0, "In": 23.2}}, "ground_state": {"method": "r²SCAN", "program": "our DFT code", "energy_above_hull_meV_per_atom": 9, "magnetic_order": "none"}, "run_times": {"this_property": ["Our DFT code, r²SCAN single point with Bader charges (9 atoms, 637 k-points): 33 s on 4 vCPUs (AMD EPYC)."]}}